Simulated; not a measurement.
{"material": "amorphous Zn₅₁Sn₂₈Ga₂₁ oxide", "family": "amorphous oxide semiconductors", "design": {"base": "Zn", "second": "Ga", "second_percent": 21, "third": "Sn", "third_percent": 28, "fourth": null, "fourth_percent": 0}, "nominal_atomic_percent": {"Ga": 8.81, "O": 58.07, "Sn": 11.74, "Zn": 21.38}, "method": "One cell of this glass, which learned potentials quenched from the melt and DFT then relaxed. One cell's values scatter about the glass's. Springs kept the hot anions from pairing. So fast a quench leaves more disorder than a real glass has, and the composition may really crystallise or unmix. VASP then calculated the cells in r²SCAN+rVV10 at one k-point, without spin. A cell counts as relaxed if no force is over 0.15 eV/Å. A learned potential proposes how the ions follow a strain or a field, and directions in which it slides are pinned. That can leave one cell's modulus a fifth too high. The moduli are Voigt's averages, an upper bound. Neighbours are counted within 1.32 times the cation's usual distance to its three nearest anions, and their means are over the cations. The mean bond length averages each kind of bond's median. The formation energy is from the elements' crystals and molecules, whose runs had their own cutoff and k-meshes, with no correction. The electrons' responses are plain r²SCAN's. The spectrum is of independent electrons on a finer mesh, with the empty bands raised by HSE06's shift. Tauc's line is fitted where α is 30,000 to 200,000 per cm, and no gap is given where it ends well below the cells' lowest transitions. The index is at 633 nm, from ε∞ in a finite field, with that spectrum's dispersion.", "check_against_measurements": {"summary": "Against measurements on dense films and bulk glasses of oxides and oxynitrides, this method's mean error, and its root-mean-square error in a change, were: density 1% low and 5% (45 cases); Young's modulus 18% low and 21% (29 cases); index 1% high and 3% (34 cases); dielectric constant κ 3% low and 37% (76 cases); Tauc gap 13% low and 23% (31 cases, and 1 with no value). Over amorphous materials of all sorts, they were 1% high and 2% for 50 bond lengths, and 1% high and 13% for 53 coordination numbers. No formation energy or thermal conductivity was compared.", "properties": {"density": {"bar": "met", "least_change_taken_as_resolved": "12%"}, "Young's modulus": {"bar": "missed, with an error in a change of 21% (23% among films), against a bar of 11% and 64% for predicting no change", "least_change_taken_as_resolved": "26%"}, "refractive index": {"bar": "missed, with an error in a change of 4.1% among films, against a bar of 3.5% and 19% for predicting no change", "least_change_taken_as_resolved": "7%"}, "dielectric constant κ": {"bar": "missed, with an error in a change of 37% (45% among films), against a bar of 15% and 90% for predicting no change", "least_change_taken_as_resolved": "57%"}, "mean bond length": {"bar": "missed, with an error in a change of 2.7% among films, against a bar of 2% and 22% for predicting no change", "least_change_taken_as_resolved": "4%"}, "mean coordination number": {"bar": "missed, with an error in a change of 13% (15% among films), against a bar of 10% and 69% for predicting no change", "least_change_taken_as_resolved": "17%"}}}, "atoms_in_the_cell": {"Ga": 8, "O": 57, "Sn": 12, "Zn": 21}, "density_g_per_cm3": 5.817, "youngs_modulus_gpa": 93.671, "mean_coordination": 4.78, "mean_bond_length_angstrom": 2.0, "formation_energy_ev_per_atom": -1.712, "bulk_modulus_gpa": 89.545, "shear_modulus_gpa": 35.33, "failures": [], "structure_from_the_learned_potential": {"cubic_cell_side_angstrom": 10.714, "positions_angstrom": {"Ga": [[4.748, 6.838, 8.147], [6.971, 8.943, 2.125], [0.686, 9.442, 5.673], [5.726, 10.607, 4.158], [5.019, 3.729, 4.16], [8.59, 8.761, 4.653], [2.411, 5.661, 3.376], [7.857, 3.089, 3.935]], "O": [[8.055, 1.835, 1.043], [9.822, 7.306, 4.103], [0.937, 3.731, 8.54], [8.723, 6.779, 9.511], [3.85, 6.951, 3.893], [3.309, 10.258, 2.327], [2.514, 5.072, 0.452], [6.361, 2.537, 8.4], [1.851, 2.651, 6.161], [6.291, 5.068, 4.525], [9.832, 1.604, 7.065], [7.411, 7.629, 5.468], [4.891, 7.625, 6.331], [8.717, 9.414, 2.835], [1.012, 4.631, 2.635], [3.225, 5.78, 7.601], [6.051, 5.412, 7.846], [1.736, 1.792, 3.646], [3.672, 4.27, 3.123], [1.31, 7.873, 6.356], [7.145, 6.994, 2.084], [1.708, 10.679, 6.531], [7.287, 10.328, 5.211], [10.25, 4.25, 5.047], [8.791, 4.173, 2.785], [2.468, 1.947, 0.716], [8.403, 0.272, 9.406], [10.624, 8.946, 8.751], [3.893, 3.588, 9.068], [3.179, 1.172, 8.226], [5.488, 10.482, 7.783], [7.248, 8.601, 8.205], [5.677, 8.756, 3.536], [6.425, 0.071, 2.449], [5.358, 0.577, 10.541], [0.937, 6.327, 9.394], [0.273, 9.958, 1.169], [4.644, 3.33, 5.927], [3.454, 8.284, 8.555], [10.26, 4.285, 0.084], [5.11, 3.184, 0.585], [7.293, 4.747, 0.007], [2.003, 5.56, 5.178], [9.215, 1.711, 3.956], [9.806, 6.281, 7.176], [1.794, 7.278, 2.421], [6.878, 8.824, 0.25], [0.739, 9.724, 3.837], [9.928, 6.95, 1.361], [6.166, 2.558, 3.269], [5.273, 6.41, 9.982], [9.568, 9.319, 6.155], [7.627, 2.872, 5.735], [10.697, 1.879, 1.782], [4.515, 0.559, 5.293], [8.74, 3.855, 8.274], [0.519, 1.157, 9.515]], "Sn": [[9.981, 5.201, 8.985], [0.036, 8.364, 2.496], [2.418, 4.921, 9.222], [9.123, 8.037, 7.853], [1.13, 1.655, 7.7], [0.141, 3.09, 3.529], [1.652, 0.564, 2.05], [5.779, 4.187, 9.485], [5.769, 6.973, 4.538], [6.125, 1.686, 1.35], [6.613, 10.17, 9.432], [7.121, 6.771, 0.021]], "Zn": [[3.463, 10.033, 7.905], [3.325, 8.486, 2.805], [3.308, 3.606, 1.384], [3.783, 1.716, 9.968], [0.626, 2.64, 0.015], [2.718, 1.193, 5.174], [9.144, 0.657, 2.238], [9.426, 3.499, 6.513], [1.537, 7.925, 8.399], [6.468, 4.134, 6.564], [10.227, 10.327, 10.013], [8.339, 2.002, 8.603], [0.729, 5.77, 0.981], [2.9, 4.216, 6.294], [8.839, 6.1, 2.794], [0.119, 6.138, 5.482], [8.661, 0.88, 5.734], [8.635, 3.659, 0.894], [2.999, 7.134, 5.888], [4.956, 1.674, 7.144], [6.294, 9.131, 6.561]]}}, "structure_relaxed_by_dft": {"cubic_cell_side_angstrom": 10.68, "positions_angstrom": {"Ga": [[4.761, 6.832, 8.111], [6.94, 8.92, 2.118], [0.687, 9.43, 5.643], [5.69, 10.594, 4.128], [4.98, 3.681, 4.155], [8.563, 8.746, 4.635], [2.393, 5.644, 3.348], [7.811, 3.084, 3.944]], "O": [[8.035, 1.819, 1.003], [9.82, 7.301, 4.09], [0.948, 3.741, 8.498], [8.692, 6.757, 9.483], [3.852, 6.898, 3.831], [3.331, 10.263, 2.387], [2.516, 5.061, 0.473], [6.345, 2.513, 8.409], [1.804, 2.661, 6.123], [6.28, 5.008, 4.51], [9.802, 1.591, 7.06], [7.402, 7.567, 5.406], [4.893, 7.577, 6.268], [8.704, 9.389, 2.804], [0.965, 4.638, 2.631], [3.219, 5.777, 7.576], [6.058, 5.407, 7.823], [1.741, 1.815, 3.633], [3.633, 4.226, 3.122], [1.319, 7.859, 6.321], [7.1, 6.957, 2.137], [1.722, 10.649, 6.519], [7.256, 10.287, 5.182], [10.181, 4.249, 5.037], [8.759, 4.147, 2.782], [2.465, 1.919, 0.718], [8.37, 0.227, 9.371], [10.602, 8.922, 8.721], [3.889, 3.589, 9.039], [3.159, 1.194, 8.197], [5.46, 10.448, 7.741], [7.196, 8.546, 8.154], [5.63, 8.742, 3.519], [6.434, 0.073, 2.429], [5.326, 0.547, 10.512], [0.942, 6.326, 9.378], [0.315, 9.91, 1.138], [4.615, 3.319, 5.933], [3.477, 8.28, 8.512], [10.249, 4.28, 0.085], [5.101, 3.18, 0.588], [7.279, 4.723, 0.032], [1.996, 5.547, 5.159], [9.178, 1.7, 3.956], [9.777, 6.267, 7.154], [1.777, 7.276, 2.397], [6.857, 8.776, 0.245], [0.729, 9.729, 3.803], [9.852, 6.932, 1.346], [6.126, 2.503, 3.269], [5.269, 6.378, 9.964], [9.533, 9.309, 6.143], [7.589, 2.834, 5.746], [10.653, 1.868, 1.786], [4.494, 0.56, 5.295], [8.705, 3.841, 8.275], [0.509, 1.168, 9.495]], "Sn": [[9.959, 5.189, 8.954], [0.022, 8.347, 2.466], [2.425, 4.926, 9.207], [9.091, 8.02, 7.838], [1.124, 1.666, 7.684], [0.129, 3.082, 3.532], [1.646, 0.554, 2.067], [5.774, 4.179, 9.459], [5.772, 6.926, 4.456], [6.111, 1.674, 1.327], [6.569, 10.111, 9.387], [7.119, 6.732, 0.06]], "Zn": [[3.433, 10.017, 7.79], [3.329, 8.471, 2.801], [3.302, 3.574, 1.381], [3.774, 1.703, 9.935], [0.635, 2.638, 0.035], [2.719, 1.218, 5.157], [9.094, 0.659, 2.236], [9.39, 3.485, 6.514], [1.558, 7.91, 8.369], [6.446, 4.139, 6.531], [10.199, 10.294, 9.991], [8.318, 1.978, 8.6], [0.725, 5.781, 0.971], [2.872, 4.209, 6.293], [8.836, 6.063, 2.826], [0.123, 6.125, 5.472], [8.621, 0.874, 5.734], [8.635, 3.638, 0.889], [3.006, 7.116, 5.857], [4.946, 1.681, 7.137], [6.255, 9.092, 6.507]]}}, "run_times": ["melt and quench on the learned potential PET-MAD-S 1.6 (with VASP's single points, to correct its pressure), 6 runs (98 to 100 atoms): 2,936 to 4,386 s each on 16 vCPUs (AMD EPYC, Intel Xeon).", "r²SCAN+rVV10 relaxation in VASP, 6 runs (98 to 100 atoms): 692 to 3,075 s each on 16 vCPUs (AMD EPYC, Intel Xeon).", "r²SCAN response to a field in VASP, 4 runs (98 to 100 atoms): 1,500 to 3,893 s each on 16 vCPUs (AMD EPYC, Intel Xeon).", "r²SCAN+rVV10 force constants in VASP, 4 runs (98 to 100 atoms): 1,283 to 2,214 s each on 16 vCPUs (AMD EPYC, Intel Xeon).", "r²SCAN+rVV10 elastic constants in VASP, 6 runs (98 to 100 atoms): 2,312 to 3,249 s each on 16 vCPUs (AMD EPYC, Intel Xeon).", "HSE06 levels in VASP, 4 runs (98 to 100 atoms): 244 to 459 s each on 16 vCPUs (AMD EPYC).", "r²SCAN optical spectrum in VASP, 4 runs (98 to 100 atoms): 1,554 to 2,503 s each on 16 vCPUs (AMD EPYC)."]}